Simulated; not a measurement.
{"formula": "FeCoB", "space_group": "Pmma", "property": "magnetocrystalline anisotropy and orbital moments", "method": {"name": "r²SCAN with spin–orbit coupling, in the projected form, by second variation, summed by tetrahedra, without the spins' canting", "program": "dft", "known_error": "On 20 ferromagnetic metals in our tests, given their measured structures and orders, it had the measured easy direction for 16 and the anisotropy constant within a factor of two for 10, but another order can reverse its sign. r²SCAN has no unique form for spins that can tilt. On 60 random magnets with small cells, in the DFT code but with smearing, older PAW data and coarser k-meshes, the spin–orbit part in its multicollinear form, which we trust less, differed from the projected form's by a median of 21%, and had the other sign for 6."}, "notes": ["The anisotropy field is 2K/M, the magnetic hardness is √(K/μ₀M²), and the bound on the energy product is for a coercivity as large as that field.", "The anisotropy is for 0 K, and includes the dipolar energy. We haven't tested the orbital moments against measurements.", "An element's sites are numbered as they come in the structure.", "The remaining notes are on the crystal's structure and ground state.", "r²SCAN puts the magnetic metals Cr, Fe and Co too low in energy beside many of their compounds, so one that has been made can seem unstable, most of all where that element is among its competing phases.", "r²SCAN can give a metal moments that are too large, or that the real one lacks, and can choose the wrong order."], "structure": {"cell": {"a": 9.835, "b": 2.883, "c": 5.747}, "sites": [["Fe", "2e", 0.25, 0, 0.1551], ["Fe", "4i", 0.046, 0, 0.7791], ["Co", "2f", 0.25, 0.5, 0.8111], ["Co", "4j", 0.1206, 0.5, 0.4306], ["B", "2e", 0.25, 0, 0.5574], ["B", "4j", 0.0871, 0.5, 0.0581]], "relaxed_in": "r²SCAN", "starting_structure": "a calculated one from the Alexandria database"}, "values": {"anisotropy_constant_MJ_per_m3": 0.12, "anisotropy_energy_meV_per_magnetic_atom": 0.011, "easy_axis": "a", "hard_axis": "b", "direction_is_clear_of_the_k_point_error": true, "anisotropy_field_T": 0.18, "magnetic_hardness_parameter": 0.23, "bound_on_the_energy_product_kJ_per_m3": 222, "spin_magnetisation_T": 1.71, "orbital_moments_μB": {"spins along a": {"Fe1": 0.05, "Fe2": 0.044, "Co1": 0.041, "Co2": 0.055, "B1": -0.002, "B2": -0.003}, "spins along c": {"Fe1": 0.038, "Fe2": 0.048, "Co1": 0.053, "Co2": 0.048, "B1": -0.002, "B2": -0.003}}}, "ground_state": {"method": "r²SCAN", "program": "dft", "energy_above_hull_meV_per_atom": 18, "magnetic_order": "ferromagnetic"}, "notes_on_the_results": {"notes": ["Spin–orbit coupling is added to the collinear state by second variation. In r²SCAN the spin moments within atomic spheres are Fe1 2.69, Fe2 2.60, Co1 1.42, Co2 1.55, B1 −0.09, B2 −0.09 μB. The magnetic atoms are taken to be those of Fe1, Fe2, Co1 and Co2.", "The easiest direction is a. Spins along c cost 0.0106 meV per magnetic atom more, and along b, the hardest, 0.0219. The barrier between the first two is K = 0.125 MJ/m³, to within about 0.029 from the k-points and how they are summed.", "In meV per magnetic atom, the energy along c less that along a is made of +0.0144 from spin–orbit coupling in second variation with smearing, −0.0049 from removing the smearing and +0.0011 from the dipolar fields between the atoms (without a sample's shape). Half the change in each element's spin–orbit energy is Fe +0.0032, Co +0.0111, B +0.0001. That splits what two elements cause together equally between them, and would add up to the first part if second order were exact.", "Orbital moments are means over a site's atoms, projected on orthogonalised (Löwdin) atomic orbitals, in second variation, and positive where parallel to the atom's spin.", "The dipolar part is summed over the spin density of the run without spin–orbit coupling. It leaves out each atom's field on itself, taking an atom to be all the points that lie nearest to it. With touching spheres as the atoms, it would be +0.0009 meV per magnetic atom, in place of +0.0011.", "In its projected form, r²SCAN sees the spin density only along the direction that is being tested, so a tilt of the spins away from that direction has no exchange field. Symmetry lets the spins cant when they lie along some of these directions. The projected form leaves out the energy of that canting, which can exceed the whole anisotropy, and reverse its sign.", "The finest k-mesh has 2,048 points. The directions' energies are summed on it by tetrahedra, which have no smearing but converge more slowly with the k-mesh. The density, the spin and orbital moments and the elements' shares have a Gaussian smearing of 0.1 eV. The PAW data and the cutoff, of 561 eV, are the defaults of the DFT code."]}, "run_times": {"this_property": ["r²SCAN single point (18 atoms, 256 k-points, spin-polarised): 45 s on 8 vCPUs (Intel Xeon).", "NumPy and SciPy, dipolar sum over the spin density: 11 s on 8 vCPUs (Intel Xeon).", "r²SCAN single point with force-theorem magnetic anisotropy, continued from the converged state, 2 runs (18 atoms, 256 k-points, spin-polarised): 3.1 min and 9.8 min (2,048-point k-mesh for the non-self-consistent bands) on 8 vCPUs (Intel Xeon).", "Together these used 1.9 vCPU-hours."]}}